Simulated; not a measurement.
{"formula": "LiTlO", "space_group": "Pmmn", "property": "band gap", "method": {"name": "HSE06, without phonons or spin–orbit coupling, but for the values that name the coupling", "program": "dft", "known_error": "In our tests on 150 semiconductors to which it gave 1 to 4 eV, HSE06 missed the measured gap by 0.3 eV on average, and was up to about 1 eV too narrow in ionic ones."}, "notes": ["HSE06's band edges were sought on its k-mesh, at points where the ground state's bands lie at or near their edges, and where its own levels pointed to a narrower gap. So a place that symmetry doesn't fix is usually taken from those bands, and is only rough.", "The change that spin–orbit coupling makes to the gap is from HSE06 made self-consistent with it.", "Coordinates of k are in the reciprocal axes of the conventional cell."], "values": {"band_gap_eV": 1.2, "gap_type": "indirect", "valence_top_at": "zone-boundary point k = (0.5, 0.5, 0.5)", "conduction_bottom_at": "near k = (0, 0.43, 0)", "least_direct_gap_eV": 1.6, "least_direct_gap_at": "near k = (0, 0.4, 0)", "band_gap_with_spin_orbit_eV": 1.16, "least_direct_gap_with_spin_orbit_eV": 1.57}, "structure": {"origin_choice": 2, "cell": {"a": 3.31, "b": 3.521, "c": 8.375}, "sites": [["Li", "2a", 0.25, 0.25, 0.0258], ["Tl", "2a", 0.25, 0.25, 0.6812], ["O", "2b", 0.25, 0.75, 0.1155]], "relaxed_in": "r²SCAN+rVV10", "starting_structure": "a calculated one from the Open Quantum Materials Database"}, "ground_state": {"method": "r²SCAN+rVV10", "program": "dft", "energy_above_hull_meV_per_atom": 20, "band_gap_eV": 0.9, "band_gap_with_spin_orbit_eV": 0.89, "magnetic_order": "none"}, "run_times": {"this_property": ["HSE06 single point with band energies, 2 runs (6 atoms): 7 s (36 k-points, bands at 4 k-points) and 16 s (160 k-points, bands at 7 k-points) on 16 vCPUs (Intel Xeon).", "HSE06+SOC single point with band energies (6 atoms, 36 k-points, bands at 4 k-points): 29 s on 16 vCPUs (Intel Xeon).", "Together these used 14 vCPU-minutes."]}}